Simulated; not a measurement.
{"formula": "ZnNiMnF6", "space_group": "P-31c", "property": "effective masses", "method": {"name": "r²SCAN+U without spin–orbit coupling or phonons, as the bare bands' conductivity masses, averaged over each edge's carriers at 300 K", "program": "The DFT code and BoltzTraP2 26.3.1"}, "notes": ["A carrier's mass is the harmonic mean over directions.", "The distance to the next band is the least at one k-point, among the states within 0.1 eV of the edge.", "A density-of-states mass is that of one band with both spins which would hold as many carriers.", "The moments are held in their order, which a real crystal may have lost at 300 K. Another order, even of nearly the same energy, can halve or double a heavy mass.", "These masses can depend strongly on the U, and with the same U two codes differed by a quarter in one of our tests. Real carriers in such a crystal may hop as small polarons, which are left out.", "The remaining notes are on the crystal's structure and ground state.", "In our tests on five chlorides and bromides, the gap in r²SCAN with a U was up to 1.5 eV too narrow. We have tested no fluoride, whose gap may be several eV too narrow.", "r²SCAN+U can choose the wrong magnetic order, or give one to a crystal that really has none."], "caution": "Some of these results are doubtful; see the notes after them.", "structure": {"cell": {"a": 5.171, "c": 9.19}, "sites": [["Zn", "2c", "1/3", "2/3", 0.25], ["Ni", "2d", "2/3", "1/3", 0.25], ["Mn", "2b", 0, 0, 0], ["F", "12i", 0.003, 0.3434, 0.632]], "relaxed_in": "r²SCAN+U (U = 2.4 eV on Ni and 1.7 eV on Mn)", "starting_structure": "a calculated one from the Alexandria database"}, "values": {"electron_mass_mₑ": 0.49, "electron_masses_by_direction_mₑ": {"in the ab plane": 0.48, "along c": 0.51}, "electron_density_of_states_mass_mₑ": 0.31, "effective_density_of_conduction_states_at_300_K_per_cm3": 4.2e+18, "conduction_bottom_at": "Γ", "distance_to_the_next_conduction_band_of_its_spin_eV": 0.56, "distance_to_the_conduction_bottom_of_the_other_spin_eV": 0.37, "hole_mass_mₑ": 4.6, "hole_masses_by_direction_mₑ": {"in the ab plane": 5.3, "along c": 3.7}, "hole_density_of_states_mass_mₑ": 4.8, "effective_density_of_valence_states_at_300_K_per_cm3": 2.6e+20, "valence_top_at": "Γ", "distance_to_the_next_valence_band_of_its_spin_eV": 0.0, "distance_to_the_valence_top_of_the_other_spin_eV": 1.5}, "ground_state": {"method": "r²SCAN+U", "program": "dft", "energy_above_hull_meV_per_atom": 10, "magnetic_order": "ferrimagnetic"}, "notes_on_the_results": {"notes": ["Two bands of one spin meet at the valence top, to within 5 meV."], "on_the_method": {"known_error": "We have no test on magnets or on bands as narrow as its holes', whose masses depend strongly on the functional and the U, and whose real carriers often hop as small polarons."}}, "run_times": {"this_property": ["r²SCAN+U single point with band energies, 5 runs (18 atoms, 196 k-points, spin-polarised): from 13 s (bands at 40 k-points) to 41 s (bands at 320 k-points) on 16 vCPUs (AMD EPYC), summing to 2.3 min.", "BoltzTraP2, band interpolation and Boltzmann transport (18 atoms, 6 bands, 260 irreducible k-points): 6 s on 4 vCPUs (AMD EPYC).", "Together these used 37 vCPU-minutes."]}}